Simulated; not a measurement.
{"material": "amorphous SiO₂/largely crystalline HfO₂ with an oxide layer of 50% Ag and 50% Y, at 10.9×10¹⁴ cations/cm²", "family": "thinner and thicker dipole layers between amorphous silica and largely crystalline hafnia", "design": {"dopant": "Ag", "codopant": "Y", "share": 50, "cations": 12}, "added_cations_1e14_per_cm2": {"Ag": 5.44, "Y": 5.44}, "method": "Learned potentials made this structure. NEP89 quenched the two films, and PET-MAD relaxed them, and then, with every mass set to 25 u, melted the middle of the stack at 5000 K, held it at 3200 K for 4.5 ps, cooled it to 1400 K in 9 ps and then to 100 K, and relaxed it. r²SCAN at 500 eV (PAW, Γ point, dipole correction) then relaxed it for up to 12 steps, towards 0.12 eV/Å. Atoms tagged 0 stayed where the potentials put them, and those tagged 2 moved as one body. The undoped stacks' and crystalline oxides' values were calculated beforehand in the DFT code, with the same PAW files. A threshold shift is the vacuum step of a blank, which is the same stack with a layer of HfO₂, less this stack's. The blank's layer has as many cations as this one. What HSE06 adds to the blank is taken from a blank with eight. No cell was tested for whether bonds still join the silica to the hafnia.", "check_against_measurements": "At this dose the method failed its check. With La, Al and Y, mean shifts from the blank were 0.37 V off, where predicting no shift gives 0.29, though the three came out in the measured order. From the stack with no layer, which wasn't the check's zero, they were 0.20 V off. The measured values were interpolated or scaled from other doses, and the other elements and quantities are unchecked at this one. No measured shift was compared for Ag. Measured with Y alone, in other stacks: −0.14 V for 0.1 nm of its oxide, and −0.22 V for 0.7 nm (Zheng et al., IEEE Transactions on Electron Devices, 2022).", "limits": "There is no silicon channel, gate metal or fixed charge, and the layer was put at the interface by hand. The potentials have no explicit long-range electrostatics. PET-MAD's energies favour large dipoles more than r²SCAN's do, so it probably exaggerates differences between layers. The slab's free faces can set its gap. The melt's height is fixed by an assumed volume for each oxide, which the added thickness mostly repeats.", "note": "This is one small glass. Its step scatters from glass to glass by 0.6 to 1.2 V, depending on the layer, so only the mean of many is a prediction. A state's shares are as the DFT code divides it among the atoms, and another division would give other shares.", "zero_of_the_shifts": "The blank only adds HfO₂ to HfO₂, which should shift nothing, yet its vacuum step lies 0.41 ± 0.05 V from that of the stack with no layer, for an unknown cause. So the zero of these shifts is unsure by about that much, and those from the blank were mostly more negative than the measured ones.", "threshold_shift_of_all_cells_V": {"mean": -1.019, "standard_error": 0.088, "cells": 117, "mean_from_the_stack_with_no_layer": -0.579}, "r2SCAN": {"vacuum_step_hafnia_less_silica_eV": -0.702, "slab_gap_eV": 2.45, "highest_filled_state_shares": {"O": 0.41, "Si": 0.0, "Hf": 0.02, "Ag": 0.55, "Y": 0.02}, "lowest_empty_state_shares": {"O": 0.38, "Si": 0.0, "Hf": 0.04, "Ag": 0.54, "Y": 0.03}, "threshold_shift_V": -0.862, "largest_force_left_eV_per_angstrom": 0.085, "dopants": {"Ag": {"effective_coordination_number": 2.68, "oxygen_bond_angstrom": 2.246, "share_of_its_oxygens_on_Si": 0.4, "share_of_its_oxygens_on_Hf": 0.53}, "Y": {"effective_coordination_number": 5.34, "oxygen_bond_angstrom": 2.285, "share_of_its_oxygens_on_Si": 0.42, "share_of_its_oxygens_on_Hf": 0.58}}, "Si_O_Si_bridges": 41, "oxygens_on_one_Si": 14, "O_O_bonds": 0}, "structure_from_the_learned_potentials": {"cell_angstrom": [10.5, 10.5, 30.0], "elements": "O O O O O O Si O O O O O Si Si O O Si O O Si O O Si Si O O O Si O Si Si O O O O O Si O O O Si O O Si Si Si O Si Si Si Si Si O O Si Si O O O O O Si O O Si O O O O O O O Hf O Hf Hf O Hf Hf Hf O Hf O O O O O O O Hf Hf O Hf Hf O O O O Hf O O O Hf O O O O Hf O O O O O Hf O O O Hf Hf Hf O Hf O O O Hf Hf O O O O O O O O O O Hf Hf O O O Hf O O O O Ag O O O Ag O O O O Ag O Y Y Ag Ag Y Y Y Y O Ag", "tags": "110111010000111101000011111101010110011010100010111110011111100110000001211121212222122121212111212211212112111221112111122221221122122221211122111111111111111111111111", "positions_angstrom": [[9.468, 3.889, 11.752], [3.25, 7.874, 19.169], [5.738, 10.232, 6.284], [3.247, 9.568, 14.866], [3.088, 7.982, 12.043], [4.023, 1.367, 13.538], [6.43, 6.566, 7.512], [9.701, 6.362, 11.121], [1.25, 0.537, 7.397], [0.655, 1.933, 5.276], [3.642, 8.702, 6.722], [6.142, 5.999, 9.034], [4.067, 6.9, 12.667], [4.656, 6.027, 9.787], [10.071, 1.272, 9.06], [5.887, 9.537, 9.904], [0.728, 7.141, 7.913], [2.131, 2.321, 9.462], [9.621, 7.134, 5.366], [8.644, 1.46, 8.251], [10.139, 5.967, 7.67], [3.02, 0.403, 5.604], [2.562, 3.704, 10.264], [8.099, 3.842, 12.666], [7.688, 0.469, 11.037], [7.048, 2.98, 11.752], [9.658, 10.334, 14.123], [0.069, 5.054, 11.564], [0.461, 9.756, 5.171], [7.296, 9.386, 10.787], [0.999, 1.764, 8.434], [3.679, 4.7, 9.545], [2.16, 6.698, 7.261], [0.641, 7.623, 9.513], [3.152, 3.189, 11.681], [4.944, 6.432, 6.798], [1.363, 0.512, 5.78], [7.786, 2.423, 9.228], [9.082, 7.807, 14.093], [7.773, 0.113, 8.025], [4.751, 0.238, 9.687], [8.379, 9.39, 5.854], [7.508, 5.306, 13.029], [7.14, 9.61, 6.912], [4.124, 10.233, 6.661], [3.674, 7.267, 7.433], [5.486, 1.628, 10.084], [10.28, 2.947, 6.261], [9.869, 7.882, 10.605], [10.063, 8.907, 13.48], [1.854, 8.902, 15.388], [7.015, 1.89, 10.566], [1.32, 5.474, 15.527], [0.056, 8.493, 7.318], [9.87, 8.713, 5.865], [2.836, 2.366, 13.052], [1.523, 1.37, 12.922], [10.33, 8.855, 11.84], [4.827, 6.184, 11.37], [8.538, 8.577, 9.978], [0.758, 5.324, 12.989], [9.252, 5.818, 6.314], [8.962, 2.128, 6.799], [7.179, 8.571, 12.16], [1.921, 5.098, 14.108], [9.746, 4.379, 5.67], [3.961, 7.389, 9.028], [6.796, 8.162, 7.575], [7.65, 5.815, 6.72], [4.055, 0.388, 8.155], [0.745, 3.134, 7.577], [3.529, 0.017, 10.699], [5.225, 6.759, 23.299], [5.295, 1.821, 21.124], [3.395, 2.605, 20.638], [7.186, 7.155, 13.666], [5.224, 2.875, 24.772], [7.212, 2.742, 20.675], [3.474, 4.171, 24.402], [10.12, 2.559, 17.619], [1.725, 2.875, 24.774], [6.976, 9.422, 24.4], [10.475, 0.392, 23.014], [6.975, 2.921, 22.818], [1.041, 2.42, 16.363], [5.227, 8.127, 24.77], [5.224, 0.067, 24.824], [2.5, 5.351, 18.201], [3.473, 2.92, 22.817], [0.931, 6.12, 17.417], [3.475, 9.421, 24.4], [0.02, 2.723, 19.627], [6.972, 4.171, 24.402], [0.018, 4.272, 20.828], [4.546, 4.137, 19.917], [2.105, 4.274, 20.786], [3.475, 0.393, 23.01], [6.973, 9.644, 15.967], [8.723, 6.757, 23.3], [10.478, 8.172, 22.813], [10.396, 0.481, 18.432], [5.243, 1.951, 16.672], [10.475, 9.419, 24.401], [1.412, 9.519, 20.375], [3.476, 5.644, 23.013], [6.933, 6.923, 15.709], [0.116, 5.831, 19.668], [1.724, 6.757, 23.298], [4.842, 6.954, 21.12], [8.706, 1.529, 21.22], [5.206, 7.492, 13.639], [8.725, 8.126, 24.771], [8.724, 0.068, 24.829], [7.449, 8.664, 20.641], [4.702, 9.557, 17.321], [2.29, 3.478, 14.132], [10.476, 2.919, 22.82], [0.007, 0.682, 20.418], [0.116, 7.78, 20.421], [3.344, 5.769, 19.945], [5.527, 9.571, 20.468], [5.226, 1.508, 23.299], [3.476, 8.17, 22.815], [1.724, 5.317, 24.825], [5.224, 5.317, 24.826], [6.105, 8.044, 17.225], [1.725, 1.507, 23.301], [8.726, 2.876, 24.774], [0.922, 9.985, 16.173], [7.137, 2.036, 18.879], [8.721, 5.317, 24.828], [6.973, 5.643, 23.012], [1.89, 6.967, 21.217], [6.978, 8.172, 22.814], [1.724, 8.126, 24.769], [6.977, 0.395, 23.012], [1.726, 0.066, 24.827], [3.767, 8.662, 20.844], [10.474, 4.171, 24.404], [8.66, 7.099, 21.119], [7.412, 8.678, 18.606], [8.996, 1.55, 16.31], [8.727, 1.508, 23.303], [10.472, 5.643, 23.014], [9.217, 9.52, 20.6], [9.924, 4.58, 17.356], [1.685, 1.544, 21.266], [2.212, 9.118, 9.767], [3.362, 1.233, 19.129], [0.25, 7.976, 18.372], [2.068, 7.776, 16.511], [7.222, 5.631, 19.451], [1.122, 8.589, 13.954], [1.206, 4.603, 10.487], [8.537, 3.038, 14.008], [8.438, 4.312, 20.703], [8.241, 5.537, 16.583], [5.617, 6.355, 18.208], [5.102, 0.194, 15.368], [1.946, 9.5, 18.174], [3.148, 2.619, 16.685], [5.512, 4.172, 17.614], [5.408, 0.701, 18.73], [2.77, 9.971, 12.69], [9.104, 9.944, 16.585], [10.416, 1.869, 14.462], [3.266, 5.809, 13.578], [7.029, 2.785, 15.64]]}, "structure_after_r2SCAN": {"cell_angstrom": [10.5, 10.5, 30.0], "elements": "O O O O O O Si O O O O O Si Si O O Si O O Si O O Si Si O O O Si O Si Si O O O O O Si O O O Si O O Si Si Si O Si Si Si Si Si O O Si Si O O O O O Si O O Si O O O O O O O Hf O Hf Hf O Hf Hf Hf O Hf O O O O O O O Hf Hf O Hf Hf O O O O Hf O O O Hf O O O O Hf O O O O O Hf O O O Hf Hf Hf O Hf O O O Hf Hf O O O O O O O O O O Hf Hf O O O Hf O O O O Ag O O O Ag O O O O Ag O Y Y Ag Ag Y Y Y Y O Ag", "tags": "110111010000111101000011111101010110011010100010111110011111100110000001211121212222122121212111212211212112111221112111122221221122122221211122111111111111111111111111", "positions_angstrom": [[9.433, 3.887, 11.652], [3.317, 8.078, 18.901], [5.738, 10.232, 6.284], [3.199, 9.643, 14.718], [3.094, 8.114, 11.93], [4.026, 1.398, 13.402], [6.43, 6.566, 7.512], [9.677, 6.337, 11.042], [1.25, 0.537, 7.397], [0.655, 1.933, 5.276], [3.642, 8.702, 6.722], [6.142, 5.999, 9.034], [4.051, 7.043, 12.605], [4.655, 6.032, 9.779], [10.071, 1.274, 9.06], [5.874, 9.548, 9.879], [0.728, 7.141, 7.913], [2.157, 2.318, 9.429], [9.621, 7.134, 5.366], [8.644, 1.46, 8.251], [10.139, 5.967, 7.67], [3.02, 0.403, 5.604], [2.558, 3.731, 10.195], [8.074, 3.882, 12.583], [7.696, 0.477, 10.976], [7.018, 2.983, 11.716], [9.567, 10.285, 13.94], [0.058, 5.027, 11.456], [0.461, 9.756, 5.171], [7.307, 9.393, 10.719], [0.999, 1.764, 8.434], [3.68, 4.722, 9.483], [2.16, 6.698, 7.261], [0.643, 7.613, 9.494], [3.158, 3.284, 11.619], [4.944, 6.432, 6.798], [1.363, 0.512, 5.78], [7.789, 2.446, 9.2], [9.085, 7.722, 14.018], [7.773, 0.113, 8.025], [4.747, 0.256, 9.671], [8.379, 9.39, 5.854], [7.466, 5.343, 12.919], [7.14, 9.61, 6.912], [4.124, 10.233, 6.661], [3.674, 7.267, 7.433], [5.488, 1.644, 10.042], [10.28, 2.947, 6.261], [9.832, 7.857, 10.532], [10.014, 8.855, 13.378], [1.824, 8.946, 15.232], [7.012, 1.902, 10.528], [1.235, 5.566, 15.379], [0.056, 8.493, 7.318], [9.87, 8.713, 5.865], [2.876, 2.476, 13.006], [1.515, 1.547, 12.879], [10.292, 8.83, 11.746], [4.793, 6.227, 11.356], [8.518, 8.565, 9.882], [0.816, 5.241, 12.849], [9.252, 5.818, 6.314], [8.962, 2.128, 6.799], [7.236, 8.575, 12.085], [1.946, 5.172, 14.022], [9.746, 4.379, 5.67], [3.961, 7.389, 9.028], [6.796, 8.162, 7.575], [7.65, 5.815, 6.72], [4.055, 0.388, 8.155], [0.745, 3.134, 7.577], [3.502, 0.068, 10.649], [5.324, 6.949, 23.02], [5.382, 1.992, 20.841], [3.475, 2.783, 20.364], [7.16, 7.175, 13.607], [5.323, 3.065, 24.494], [7.298, 2.92, 20.397], [3.573, 4.361, 24.124], [10.052, 2.617, 17.414], [1.824, 3.066, 24.496], [7.075, 9.612, 24.121], [10.574, 0.582, 22.735], [7.073, 3.111, 22.539], [0.946, 2.488, 16.117], [5.326, 8.317, 24.492], [5.323, 0.258, 24.546], [2.547, 5.496, 17.937], [3.572, 3.11, 22.539], [0.919, 6.229, 17.259], [3.574, 9.612, 24.121], [0.121, 2.856, 19.372], [7.071, 4.361, 24.124], [0.145, 4.408, 20.556], [4.667, 4.26, 19.608], [2.224, 4.453, 20.484], [3.574, 0.583, 22.732], [6.992, 9.542, 15.735], [8.822, 6.948, 23.022], [10.577, 8.362, 22.535], [10.455, 0.593, 18.236], [5.234, 1.938, 16.427], [10.574, 9.609, 24.123], [1.467, 9.688, 20.135], [3.575, 5.834, 22.735], [6.829, 6.844, 15.614], [0.214, 5.997, 19.412], [1.823, 6.947, 23.019], [4.961, 7.156, 20.86], [8.792, 1.717, 20.956], [5.204, 7.663, 13.546], [8.824, 8.316, 24.493], [8.823, 0.258, 24.551], [7.523, 8.81, 20.392], [4.75, 9.667, 17.122], [2.536, 3.626, 14.111], [10.575, 3.109, 22.542], [0.088, 0.84, 20.205], [0.191, 7.938, 20.175], [3.536, 5.959, 19.577], [5.62, 9.734, 20.178], [5.325, 1.698, 23.021], [3.575, 8.361, 22.537], [1.823, 5.507, 24.547], [5.323, 5.507, 24.548], [6.076, 8.104, 17.069], [1.824, 1.698, 23.023], [8.825, 3.067, 24.496], [0.874, 10.053, 15.963], [7.252, 2.17, 18.61], [8.82, 5.507, 24.55], [7.072, 5.834, 22.734], [2.006, 7.155, 20.928], [7.077, 8.362, 22.536], [1.823, 8.316, 24.49], [7.076, 0.586, 22.734], [1.825, 0.257, 24.549], [3.846, 8.838, 20.577], [10.573, 4.361, 24.126], [8.746, 7.251, 20.852], [7.504, 8.729, 18.34], [8.944, 1.483, 16.177], [8.826, 1.699, 23.025], [10.571, 5.834, 22.736], [9.258, 9.694, 20.36], [9.901, 4.647, 17.211], [1.777, 1.728, 21.006], [2.253, 9.07, 9.752], [3.408, 1.346, 18.892], [0.206, 8.17, 18.132], [2.071, 7.858, 16.368], [7.215, 5.771, 19.232], [1.088, 8.582, 13.823], [1.172, 4.596, 10.345], [8.519, 3.104, 13.932], [8.542, 4.467, 20.407], [8.206, 5.513, 16.428], [5.443, 6.483, 18.141], [5.141, 0.162, 15.146], [1.994, 9.7, 17.953], [3.086, 2.554, 16.434], [5.497, 4.272, 17.351], [5.467, 0.861, 18.487], [2.67, 10.094, 12.596], [9.11, 9.879, 16.564], [10.296, 1.785, 14.328], [3.226, 6.024, 13.555], [6.998, 2.818, 15.494]]}, "run_times": ["melt and quench of 2 cells with the learned potential PET-MAD, 64 runs (168 atoms): 2,908 to 5,626 s each on 4 vCPUs (AMD EPYC, Intel Xeon).", "r²SCAN relaxation, 120 runs (168 atoms): 112 to 866 s each on 16 vCPUs (AMD EPYC, Intel Xeon).", "HSE06 single point, 4 runs (168 atoms): 666 to 1,757 s each on 16 vCPUs (AMD EPYC, Intel Xeon)."]}